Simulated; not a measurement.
{"formula": "Ce2Pt2Cd", "space_group": "P4/mbm", "property": "surface energy and work function", "of": {"face": "(2 0 1)", "termination": "half a plane of Cd, with Ce at 0.44 Å beneath it as cut"}, "method": {"name": "r²SCAN on a slab", "program": "dft", "known_error": "In our r²SCAN tests on four faces of Fe and Ni, work functions were 0.25 to 1.0 eV too low, and Fe's mean surface energy matched measurement; other magnets' are untested."}, "notes": ["The slab was started in the crystal's magnetic order, and no other was tried at the face.", "Its f electrons can settle in other orbitals than the crystal's, which isn't checked directly. In our tests that moved a metal's surface energy by about 0.1 J/m², and made an oxide's far too high.", "The surface stress is rough: in our test on one face of a metal, it went from 0.8 to 1.9 N/m with the mesh and the thickness.", "The moments are sizes, for each element's outermost atoms, however deep those lie. Each is within a sphere whose radius is about 0.4 of its atom's shortest bond, so a change in that bond at the face changes the value by that alone.", "The cut leaves half of one plane on each side, and a face that ends in a whole plane can have very different values.", "The cut breaks 13.9 Ce–Cd (3.48 to 3.49 Å), 13.9 Ce–Pt (2.91 to 3.08 Å), 4.6 Ce–Ce (3.84 Å), 4.6 Pt–Cd (3.05 to 3.07 Å) and 2.3 Pt–Pt (2.93 Å) bonds per nm², for the two new faces together.", "The slab is bare and stoichiometric. A learned potential (PET-OMat) chose its cut and starting positions, from which r²SCAN relaxed it. A reconstruction may have been missed, and no other thickness was tried.", "The values leave out spin–orbit coupling.", "The remaining notes are on the crystal's structure and ground state.", "r²SCAN leaves the 4f electron of trivalent Ce at the Fermi level, which can make an insulator a metal. A partly filled 4f shell has several states in r²SCAN, and a calculation can end in one that is up to 0.1 eV per atom above the lowest.", "r²SCAN can give a metal moments that are too large, or that the real one lacks, and can choose the wrong order."], "caution": "Some of these results are doubtful; see the notes after them.", "values": {"surface_energy_J_per_m2": 1.13, "work_function_eV": 2.93, "tensile_surface_stress_averaged_over_directions_N_per_m": 0.7, "outer_atoms_move_out_from_slab_middle_A": {"Cd": -0.31}, "moment_within_spheres_of_topmost_atoms_μB": {"Ce": 1.06}, "their_moment_within_spheres_in_the_crystal_μB": {"Ce": 0.85}}, "structure": {"cell": {"a": 7.837, "c": 3.839}, "sites": [["Ce", "4g", 0.1709, 0.6709, 0], ["Pt", "4h", 0.3678, 0.8678, 0.5], ["Cd", "2b", 0, 0, 0.5]], "relaxed_in": "r²SCAN", "starting_structure": "a calculated one from the Materials Project", "slab": {"atoms": 40, "thickness_A": 11.0, "surface_cell": {"a": 7.85, "b": 10.96, "gamma": 90.0}}}, "ground_state": {"method": "r²SCAN", "program": "dft", "energy_above_hull_meV_per_atom": 0, "magnetic_order": "antiferromagnetic", "kind_of_order_is_decided_in_this_method": false}, "notes_on_the_results": {"notes": ["Those differ slightly, which adds to the error of any difference between the runs, and can by itself fail a check.", "Another cut of this face, which the learned potential puts about as low or lower, wasn't calculated to the end or failed a check.", "The remaining notes are on the crystal's structure and ground state.", "The magnetic order is undecided, since the lowest states are too close to rank with confidence.", "In its magnetic order, a distortion shifts atoms by up to 0.01 Å, which is averaged out in the structure that is given."]}, "run_times": {"this_property": ["The learned potential PET-OMat, first guess at the structure, which DFT may not use (20 atoms): 10 s on 4 vCPUs (Intel Xeon).", "The learned potential PET-OMat, screening and relaxations of candidate slabs, 4 runs (at most 96 atoms): from 46 s (1 face) to 4.4 min (9 faces) on 16 vCPUs, summing to 7.1 min.", "r²SCAN relaxation in a fixed cell, with its SCF unconverged, 7 runs (40 atoms, spin-polarised, cell with vacuum): from 54 min (25 k-points) to 82 min (20 k-points) on 16 vCPUs, summing to 7.3 h.", "r²SCAN relaxation in a fixed cell (40 atoms, 20 k-points, spin-polarised, cell with vacuum, 5 steps): 3.0 h on 32 vCPUs (AMD EPYC).", "r²SCAN single point, with its SCF unconverged (40 atoms, 35 k-points, spin-polarised, cell with vacuum): 1.7 h on 16 vCPUs (AMD EPYC).", "r²SCAN single point (40 atoms, 35 k-points, spin-polarised, cell with vacuum): 4.7 h on 32 vCPUs (Intel Xeon).", "r²SCAN single point, 2 runs (spin-polarised): 6.2 min (20 atoms, 420 k-points) and 35 min (40 atoms, 35 k-points, cell with vacuum) on 16 vCPUs (AMD EPYC).", "r²SCAN relaxation in a fixed cell (40 atoms, 20 k-points, spin-polarised, cell with vacuum, 11 steps): 30 min on 16 vCPUs (AMD EPYC).", "r²SCAN relaxation in a fixed cell, unfinished, 2 runs (40 atoms, 25 k-points, spin-polarised, cell with vacuum): 5.0 h each on 32 vCPUs (AMD EPYC).", "r²SCAN relaxation in a fixed cell, out of memory, 2 runs (40 atoms, 20 k-points, spin-polarised, cell with vacuum): 2 s each on 32 vCPUs (AMD EPYC).", "Together these used 731 vCPU-hours.", "These runs were for 6 cuts of its faces together."]}}